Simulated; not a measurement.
{"formula": "Na3Tm2InSe6", "space_group": "C2/m", "property": "point defect", "of": {"defect": "Tm on Na's site", "site": ["Na", "4g", 0, 0.3342, 0]}, "method": {"name": "r²SCAN+rVV10 supercell at one k-point, searched from several starting structures in PBEsol, corrected for its size, and set against HSE06's band edges, with the 4f electrons of Tm held in the core, as many as Tm³⁺ has", "program": "VASP 6.6.1, with our DFT code for the band edges and the permittivity, and pydefect 0.10.1 for the correction", "known_error": "This sort of defect wasn't checked systematically, but donors' levels deeper than 0.1 eV were 0.4 eV from measured ones on average, and anion vacancies' 0.6 eV; any level at which the 4f shell of Tm gains or loses an electron is missing, and so is any charge that needs one; formation energies were 0.5 eV off for Schottky and Frenkel pairs, nearly all in halides, and a like calculation of neutral oxygen vacancies was 0.8 eV off."}, "notes": ["Charges from +2 to 0 were calculated, in a supercell of 48 atoms whose images lie 10.8 Å apart. There, at one mean-value k-point, away from Γ, VASP relaxed eleven defect structures with PBEsol, and then, with r²SCAN+rVV10, the best at each charge that the defect held. A relaxation stops, often at its first step in the second functional, once it is predicted to gain under 4 meV more in the first or 8 meV in the second, and that gain is counted. One that runs out of steps may have up to 50 meV left. The size correction (after Kumagai and Oba) uses a static permittivity of 9.2 to 16.6 by axis. Of two sites it is on the one that is lowest at a charge of +2, by 0.08 eV in PBEsol. Its other charges were started only there, and on another site its levels may differ.", "Only the nearest neighbours are listed, so longer bonds may be left out.", "The remaining notes are on the crystal's structure and ground state.", "Tm is calculated as trivalent, with its 4f electrons held in the core, so their moment and levels are left out. Its PAW file is pslibrary's, regenerated with an added f projector that was set by agreement with VASP.", "Tm's empty 4f level may really lie below the conduction band, and narrow the gap.", "The gap in r²SCAN+rVV10 is typically 20 to 30% too narrow, by our tests."], "caution": "Some of these results are doubtful; see the notes after them.", "structure": {"cell": {"a": 6.973, "b": 12.076, "c": 7.272, "beta": 108.61}, "sites": [["Na", "2a", 0, 0, 0], ["Na", "4g", 0, 0.3342, 0], ["Tm", "4h", 0, 0.1667, 0.5], ["In", "2d", 0, 0.5, 0.5], ["Se", "4i", 0.247, 0, 0.7281], ["Se", "8j", 0.2409, 0.3353, 0.7289]], "relaxed_in": "r²SCAN+rVV10", "starting_structure": "a calculated one from the Alexandria database"}, "values": {"host_band_gap_eV": 2.21, "stable_charges": [2, 1, 0], "further_charges_may_be_stable": true, "transition_levels": [{"charges": "+2/+1", "above_valence_band_eV": 2.04, "below_conduction_band_eV": 0.17, "kind": "shallow donor"}, {"charges": "+1/0", "above_valence_band_eV": 2.16, "below_conduction_band_eV": 0.04, "kind": "shallow donor"}], "formation_energy_with_fermi_level_at_valence_band_top_eV": {"+2": -2.06, "+1": -0.02, "0": 2.14}, "formation_energy_with_fermi_level_in_mid_gap_eV": 0.15, "growth_for_these_energies": {"favours_the_defect": "most", "chemical_potentials_from_elements_at_0_K_eV": {"Tm": -3.92, "Na": -1.45}, "in_equilibrium_with": ["the phases into which the crystal would decompose, in its place", "solid NaInSe₂ from the Materials Project", "solid NaTmSe₂ (structure by analogy)", "solid InSe from the Materials Project"]}, "opposite_growth": {"chemical_potentials_from_elements_at_0_K_eV": {"Tm": -5.9, "Na": -1.91}, "in_equilibrium_with": ["the phases into which the crystal would decompose, in its place", "solid NaInSe₂ from the Materials Project", "solid NaTmSe₂ (structure by analogy)", "solid Na₂Se₃ (structure by analogy)", "solid Na₅In₂Se₆ (structure by analogy)"], "adds_to_formation_energy_eV": 1.52}}, "ground_state": {"method": "r²SCAN+rVV10", "program": "our DFT code", "energy_above_hull_meV_per_atom": 19, "magnetic_order_without_4f_moments": "none"}, "notes_on_the_results": {"notes": ["Aligned by the mean electrostatic potential, HSE06's valence-band top lies 0.27 eV below r²SCAN+rVV10's, and its conduction-band bottom 0.18 eV above r²SCAN+rVV10's, whose gap is 1.76 eV with the supercell's settings. The 4f electrons of Tm are held in the core, so any band edge, level or trapping that they would bring is left out. Unless it is said below, a deep level stays put while those edges move, so its depth changes by that edge's shift.", "The level (+2/+1) is shallow: no deeper state of its electron was found by a search that began in PBEsol, and a hydrogen-like model with a calculated band mass of 0.57 free-electron masses binds it by roughly 0.17 eV. The level (+1/0) is shallow: no deeper state of its electron was found by a search that began in PBEsol, and a hydrogen-like model with a calculated band mass of 0.57 free-electron masses binds it by roughly 0.042 eV.", "At a charge of +2, it has 6 Se at 2.81 to 2.89 Å, where Na had 6 Se at 2.97 to 3.01 Å.", "The competing phases have Tm only as trivalent, so a real phase with another valence could raise the defect's least cost. These energies put the crystal 19 meV per atom above its competing phases of other formulas, which is within the functional's error, so it is taken as level with them, which narrows the chemical potentials' range or fixes them.", "No run was made at a negative charge, since the search stops where PBEsol shows no level of the defect's own for more electrons, so such a state isn't ruled out.", "With the Fermi level less than 1.03 eV above the valence-band top its energy is below zero, so it would form until it had pushed the Fermi level back."]}, "run_times": {"this_property": ["Our DFT code, r²SCAN single point, 2 runs (12 atoms): 21 s (32 k-points) and 47 s (135 k-points) on 4 vCPUs (Intel Xeon).", "Our DFT code, r²SCAN single point with band energies (12 atoms, 32 k-points, bands at 84 k-points): 12 s on 16 vCPUs (AMD EPYC).", "Our DFT code, r²SCAN single point with band energies, 3 runs (12 atoms): from 13 s (32 k-points, bands at 11 k-points) to 25 s (84 k-points, bands at 4 k-points) on 4 vCPUs (Intel Xeon), summing to 57 s.", "Our DFT code, HSE06 single point with band energies (12 atoms, 36 k-points, bands at 2 k-points): 97 s on 16 vCPUs (AMD EPYC).", "Our DFT code, r²SCAN DFPT Γ-point phonons, permittivity and Born charges with their ground state (12 atoms, 60 k-points, 320-point k-mesh for the field's response in a reduced basis): 15 min on 16 vCPUs (Intel Xeon).", "pydefect, finite-size charge corrections, 7 runs: 1 to 2 s each on 4 vCPUs (AMD EPYC), summing to 13 s.", "Its runs, timed or not, include those on the perfect crystal, and any on an element, but not those behind its hull of competing phases."]}}